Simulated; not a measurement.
{"formula": "RaAg2SnS4", "space_group": "I222", "property": "spin–orbit splittings at the band edges", "method": {"name": "r²SCAN with spin–orbit coupling", "program": "dft", "known_error": "In our tests on 11 semiconductors with no atom heavier than tellurium, r²SCAN's split-off energies were typically 5% under the measured ones (in Carrier and Wei, arXiv:cond-mat/0403409), while its gaps are usually too narrow, and its spin splittings have had only one test against measurement (Sakano et al., arXiv:1205.3005)."}, "notes": ["The bands, and so the gap, were made self-consistent with spin–orbit coupling, with no atom moved.", "Coordinates of k are in the reciprocal axes of the conventional cell.", "The remaining notes are on the crystal's structure and ground state.", "Nearly all the compounds of Ra from which the hull is built are copies of like elements' compounds, so a missing competing phase is likelier than usual.", "r²SCAN+rVV10 puts Cu's and Ag's filled d levels too high, so such a compound's gap is typically 0.6 to 1.1 eV too narrow, and can close."], "values": {"r²SCAN_gap_without_the_coupling_eV": 0.87, "r²SCAN_gap_with_the_coupling_eV": 0.87, "valence_top_at": "near k = (0, 0, 0.99)", "conduction_bottom_at": "Γ", "valence_spin_splitting_meV": 1, "valence_spin_splitting_coefficient_α_eV_Å": "under 0.05", "conduction_spin_splitting_meV": 0, "conduction_spin_splitting_coefficient_α_eV_Å": "under 0.05"}, "structure": {"cell": {"a": 6.823, "b": 7.263, "c": 8.29}, "sites": [["Ag", "4i", 0, 0, 0.3155], ["Ra", "2b", 0.5, 0, 0], ["Sn", "2d", 0, 0.5, 0], ["S", "8k", 0.2029, 0.309, 0.168]], "relaxed_in": "r²SCAN+rVV10", "starting_structure": "a guess, made by putting other elements into another crystal's structure, with its cell estimated from like compounds, by learned potentials and a fit to DFT's volumes"}, "ground_state": {"method": "r²SCAN+rVV10", "program": "dft", "energy_above_hull_meV_per_atom": 0, "magnetic_order": "none"}, "notes_on_the_results": {"notes": ["Without the coupling, neither edge is a threefold level that lies clear of the other bands, so no split-off energy is given.", "Spins at the valence edge: the band's two branches lie within 1 meV of each other. Near the zone-boundary point k = (0, 0, 1) they have no splitting that is linear in k, or one with a coefficient under 0.05 eV Å. The fit gives about 0.045, which is too small to be resolved here.", "Spins at the conduction edge: the band's two branches lie within 1 meV of each other. Near Γ they have no splitting that is linear in k, or one with a coefficient under 0.05 eV Å. The fit gives about 0.013, which is too small to be resolved here."]}, "run_times": {"this_property": ["r²SCAN single point, 2 runs (8 atoms): 8 s (48 k-points) and 16 s (192 k-points) on 4 vCPUs (AMD EPYC).", "r²SCAN single point with band energies, 2 runs (8 atoms, 5×5×5 k-mesh): 20 s (bands at 8 k-points) and 32 s (bands at 102 k-points) on 4 vCPUs (AMD EPYC).", "r²SCAN+SOC single point with band energies (8 atoms, 72 k-points, with a search for the band edges over many further k-points): 89 s on 16 vCPUs (AMD EPYC).", "Together these used 29 vCPU-minutes."]}}